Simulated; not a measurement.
{"formula": "CoAlSi", "space_group": "P2_1/m", "property": "vacancy", "of": {"defect": "Co vacancy", "charge": 0}, "method": {"name": "r²SCAN supercell, relaxed in a fixed cell", "program": "dft", "known_error": "In 25 pure metals the vacancy's energy was 0.3 eV from the measured one on average and up to 1.1 eV off; no alloy or metallic compound was checked, and of magnetic compounds only two oxides, whose O vacancies were 0.3 and 0.9 eV too high."}, "notes": ["It is in a supercell of 72 atoms that repeats every 9.5 Å.", "In the compound the chemical potential of Co is at most its element's, and wherever it is lower, the vacancy costs less by as much.", "The remaining notes are on the crystal's structure and ground state.", "r²SCAN puts the magnetic metals Cr, Fe and Co too low in energy beside many of their compounds, so one that has been made can seem unstable, most of all where that element is among its competing phases."], "structure": {"cell": {"a": 4.54, "b": 3.862, "c": 4.836, "beta": 108.68}, "sites": [["Co", "2e", 0.1217, 0.25, 0.3876], ["Al", "2e", 0.1496, 0.25, 0.8988], ["Si", "2e", 0.6208, 0.25, 0.399]], "relaxed_in": "r²SCAN", "starting_structure": "a calculated one from the Alexandria database"}, "values": {"formation_energy_with_its_atom_put_in_its_element_eV": 1.34, "the_same_with_no_atom_moved_eV": 1.74, "element_as": "ferromagnetic fcc Co (space group Fm-3m, lower in r²SCAN than its usual form)", "change_of_net_moment_muB": 0.0}, "ground_state": {"method": "r²SCAN", "program": "dft", "energy_above_hull_meV_per_atom": 67, "magnetic_order": "none"}, "notes_on_the_results": {"notes": ["Relaxing moves the nearest atoms: 4 Si by between 0.07 Å inwards and 0.03 Å outwards; 4 Al by between 0.10 Å inwards and 0.05 Å outwards; 2 Co by under 0.01 Å.", "A learned potential (PET-OMat) gave DFT its first guess, and found no other low minimum by pushing the atoms around this vacancy."]}, "run_times": {"this_property": ["The learned potential PET-OMat, relaxations of a supercell with a vacancy (71 atoms, 1 defect position): 35 s on 16 vCPUs (AMD EPYC).", "r²SCAN relaxation in a fixed cell, 2 runs (18 k-points): 46 s (72 atoms, 5 steps) and 51 s (71 atoms, 6 steps) on 16 vCPUs (AMD EPYC).", "r²SCAN single point, 5 runs: from 28 s (71 atoms, 18 k-points) to 2.7 min (71 atoms, 180 k-points) on 16 vCPUs (AMD EPYC), summing to 6.1 min.", "r²SCAN single point (6 atoms, 216 k-points): 6 s on 4 vCPUs (AMD EPYC).", "Together these used 2.2 vCPU-hours.", "Its runs, timed or not, include those on the perfect crystal, but not any shared ones behind its element's energy."]}}